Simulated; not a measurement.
{"film": "amorphous InGaZnO₄ of low density (5.53 g/cm³)", "defect": "two added H, from a split H₂", "method": "Plane-wave PAW DFT in VASP 6.6.1, with the potentials In_d, Ga_d_GW, Zn, O and H, at 450 eV, in a periodic amorphous cell of about 72 metal atoms, made self-consistent at the one k-point (¼, ¼, ¼). Each run begins with a rough one in PBEsol, which in a charged cell gives a BRMIX warning, as it starts from neutral atoms. Every run is a single point at a structure that r²SCAN relaxed in our DFT code, in a cell that a learned potential had quenched. A defect's structure is a minimum from a search about one site. It needn't be the lowest there, nor its charge the stable one. The cell has one defect for about 100 O, and a uniform background cancels any charge. Its O are matched to the perfect film's by the least movement, which also names any vacant site, and a distance from the defect is from the nearest of that site and its H. r²SCAN and LAK are meta-GGAs, and HSE06 is a screened hybrid. A quadrupole coupling, as NMR sees it, is C_Q = eQV_zz/h, where V_zz is the largest principal value in size of the electric field gradient at the nucleus, with the atoms at rest and no spin. η is that tensor's asymmetry, from 0 to 1, and near 1 the sign of C_Q means little. Q is 2.85783 for ²H, −25.58 for ¹⁷O, 772 for ¹¹⁵In, 107 for ⁷¹Ga and 122 for ⁶⁷Zn, in mb (Pyykkö, Mol. Phys. 116, 1328, 2018), the last good to 8%. The cores are frozen, so their polarisation is left out. The atoms described are any H, any hydroxyl's O, the nearest metal to any H on metal and, where electrons are trapped, the nearby metal or pair of metals whose spheres gain most s electrons in r²SCAN. Beside an H, those must also match the metals that hold the electrons in our DFT code. If that leaves no O or no metal, the most changed one is added, which is that within 4 Å whose 1s level the defect moves most, up or down. In, Ga and Zn count as bonded to O within 2.65, 2.35 and 2.5 Å, and to H within 2.45, 2.2 and 2.25, and H to O within 1.3.", "film's_making": "The film is modelled by 8 cubic, periodic and stoichiometric cells of 168 atoms, with no surface and no hydrogen of their own. A learned potential cooled each from a melt, at 10 K/ps from 1,900 to 700 K, in a swollen box that it then released, which left it less dense, with wider voids. r²SCAN relaxed the cells to zero pressure, though a cube keeps a shear stress of about 1 GPa, and aged them: it put a vacancy (neutral, and +2) or a proton at each O, or a hydride beside each metal atom, relaxed, undid that and relaxed again, and kept any form that was over 0.04 eV lower with no O–O or metal–metal bond. A wider search can still find lower ones. A sputtered or ALD film isn't made so, and its structure may differ.", "known_errors": "Against PySCF's r²SCAN with all electrons in 11 small molecules, the gradients at In, Ga and Zn were on average 10 to 12% too small with the usual potentials, and 2 to 4% with semicore ones, which free the next s and p shells. With either they were about 4% too small at O, and 3% too large at H. In four cells of amorphous InGaZnO₄, semicore potentials raised In's by 10%, Ga's by 9% and Zn's by 4%. No value here is corrected for that. In five defects' cells with the usual potentials, a cutoff of 600 eV or four k-points moved an element's in r²SCAN by under 1% on average. No larger cell was tried, and no second code has repeated a film.", "lab_check": "Against seven measured couplings of Zn, Ga and O in crystalline oxides and hydroxides, r²SCAN's median miss was 20%, which misses our bar of 15%, LAK's 20% and HSE06's 18%. r²SCAN's were 20 to 26% too small at three Ga, 43% at the one Zn, and up to 17% too large at three O. With semicore potentials, which we tried afterwards, its median miss was 18%. We found none at In or H, or in a film.", "series": "Quadrupole couplings: split H₂ molecules in amorphous InGaZnO₄ of low density (5.53 g/cm³)", "cell": {"name": "cell 2, site 116", "atoms_with_no_defect": "In24 Ga24 Zn24 O96", "side_Å": 12.94, "film's_density_g/cm³": 5.53}, "charge": "0", "hydrogen_is": "one H on metal and a hydroxyl", "atoms_within_4_Å_of_the_defect_or_described_below,_by_their_numbers_in_this_cell,_xyz_in_Å": "H 168: 0.00 0.00 0.00; H 169: -0.38 -1.07 1.43; O 148: -0.50 0.62 -0.56; Zn 64: 0.65 -2.25 1.18; Ga 44: -2.40 0.24 -0.05; Zn 48: 0.40 0.55 -2.37; Ga 25: -0.27 2.51 0.55; O 103: 1.53 1.97 0.90; Zn 49: -2.01 0.58 2.87; O 144: 2.44 0.19 -1.22; O 116: 2.37 -1.44 1.64; O 164: -3.14 -0.55 1.50; Zn 54: -0.54 -2.53 3.91; O 98: -1.61 -0.88 4.05; O 146: -1.90 1.80 1.25; O 82: 0.11 -3.71 0.08; O 88: 0.59 -3.70 2.80; O 87: -2.65 -1.31 -1.12; O 84: -0.18 -1.27 -2.97; In 19: 3.18 0.45 0.90; Ga 35: -3.42 -2.22 2.21; O 130: -2.24 -3.47 2.89; Ga 27: 2.45 -1.00 3.49; O 85: -0.02 1.50 3.94; O 80: 1.11 -1.23 4.72; In 3: -1.04 -4.65 1.57; O 101: -3.18 1.47 -1.20; O 120: -0.83 3.58 -0.89; Ga 47: -0.40 0.07 5.05; Zn 69: 1.40 2.20 2.82; O 72: 1.46 2.16 -2.97; Zn 68: 2.98 2.04 -1.71", "nuclei": [{"nucleus": "²H of atom 168", "is": "a hydroxyl's H", "neighbours_(and_how_many_O_each_metal_has)": "nearest O at 0.976 and 2.65 Å; its O has Ga at 2.01 Å (5 O), Zn at 2.02 Å (5 O), Ga at 2.21 Å (5 O); H at 1.83 Å", "C_Q_MHz": {"r²SCAN": 0.267, "LAK": 0.267, "HSE06": 0.269}, "η": {"r²SCAN": 0.02, "LAK": 0.02, "HSE06": 0.02}}, {"nucleus": "²H of atom 169", "is": "an H on metal", "neighbours_(and_how_many_O_each_metal_has)": "Zn at 1.59 Å (3 O); nearest O at 2.62 and 2.79 Å; H at 1.83 Å", "C_Q_MHz": {"r²SCAN": 0.06, "LAK": 0.062, "HSE06": 0.061}, "η": {"r²SCAN": 0.14, "LAK": 0.13, "HSE06": 0.14}}, {"nucleus": "¹⁷O of atom 148", "is": "a hydroxyl's O", "neighbours_(and_how_many_O_each_metal_has)": "Ga at 2.01 Å (5 O), Zn at 2.02 Å (5 O), Ga at 2.21 Å (5 O); H at 0.976 Å", "from_the_defect_Å": 0.98, "in_the_perfect_film": "Ga at 1.87 Å (5 O), Zn at 1.92 Å (5 O), Ga at 1.93 Å (5 O)", "moved_from_there_Å": 0.12, "in_the_perfect_film_in_r²SCAN": {"C_Q_MHz": 4.6, "η": 0.35}, "C_Q_MHz": {"r²SCAN": -5.23, "LAK": -5.52, "HSE06": -5.22}, "η": {"r²SCAN": 0.58, "LAK": 0.52, "HSE06": 0.6}}, {"nucleus": "⁶⁷Zn of atom 64", "is": "the nearest metal to an H on metal", "neighbours": "O at 1.91, 1.96 and 2.17 Å; H at 1.59 Å; nearest metal In at 2.96 Å", "from_the_defect_Å": 1.59, "in_the_perfect_film": "O at 1.82, 1.82 and 2.06 Å; nearest metal In at 3.04 Å", "moved_from_there_Å": 0.61, "in_the_perfect_film_in_r²SCAN": {"C_Q_MHz": -50.0, "η": 0.88}, "C_Q_MHz": {"r²SCAN": 37.0, "LAK": 37.4, "HSE06": 37.7}, "η": {"r²SCAN": 0.42, "LAK": 0.41, "HSE06": 0.45}}], "other_atoms_within_4_Å": {"columns": "the atom (and its neighbours), its distance from the defect in Å, C_Q in MHz in the perfect film in r²SCAN, the same here in r²SCAN, LAK and HSE06, and η here in r²SCAN", "rows": ["Ga 44 (5 O) 2.42 -14.5 18.9 19.0 19.5 0.69", "Zn 48 (5 O) 2.46 17.5 -16.1 -16.5 -16.6 0.67", "Ga 25 (5 O) 2.59 9.6 15.5 15.8 16.3 0.93", "O 103 (InGaZn) 2.65 -3.67 -4.36 -4.09 -4.62 0.79", "Zn 49 (5 O) 2.73 -22.7 -22.2 -22.6 -23.2 0.74", "O 144 (InGaZn2) 2.74 -3.46 -3.21 -3.03 -3.39 0.59", "O 116 (In2GaZn) 2.79 2.96 1.84 1.82 1.86 0.45", "O 164 (Ga2Zn) 2.80 -5.31 -4.94 -4.74 -5.12 0.25", "Zn 54 (5 O) 2.88 16.1 17.1 -17.4 17.8 0.99", "O 98 (GaZn2) 2.90 3.04 3.63 3.30 3.79 0.17", "O 146 (InGa2Zn) 2.90 -3.11 -2.54 -2.43 -2.67 0.61", "O 82 (InZn2) 3.01 4.49 4.92 4.57 5.12 0.53", "O 88 (InGaZn2) 3.12 -3.86 -4.50 -4.30 -4.65 0.50", "O 87 (In2Ga) 3.16 5.40 5.36 4.88 5.63 0.54", "O 84 (InGaZn) 3.23 5.79 5.91 5.49 6.11 0.32", "In 19 (6 O) 3.33 120 138 136 145 0.81", "Ga 35 (4 O) 3.35 -16.6 -19.2 -19.3 -20.1 0.09", "O 130 (InGaZn2) 3.37 3.80 3.99 3.81 4.14 0.71", "Ga 27 (4 O) 3.51 19.9 18.5 18.5 19.1 0.23", "O 85 (InGaZn2) 3.60 3.64 3.70 3.46 3.87 0.81", "O 80 (InGa2Zn) 3.61 -3.13 -3.32 -3.17 -3.44 0.83", "In 3 (5 O) 3.65 -98 122 119 130 0.46", "O 101 (Ga2Zn) 3.70 -4.08 -4.25 -4.01 -4.42 0.84", "O 120 (GaZn2) 3.78 -3.36 -3.74 -3.55 -3.92 0.66", "Ga 47 (5 O) 3.79 20.7 21.2 21.4 22.1 0.67", "Zn 69 (5 O) 3.84 -19.4 -20.6 -20.9 -21.5 0.30", "O 72 (In2Zn2) 3.96 1.81 1.59 1.52 1.72 0.77", "Zn 68 (4 O) 3.99 -21.1 -20.9 -21.3 -21.7 0.89"]}, "run_times": ["r²SCAN ground state, with core levels and field gradients, in VASP, 2 runs (168 to 170 atoms): 630 to 1,280 s each on 16 vCPUs (Intel Xeon).", "LAK ground state, with core levels and field gradients, in VASP (170 atoms): 1,030 s on 16 vCPUs (Intel Xeon).", "HSE06 ground state, with core levels and field gradients, in VASP (170 atoms): 3,702 s on 16 vCPUs (AMD EPYC)."]}